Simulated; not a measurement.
{"formula": "Ba2SnBiAs", "space_group": "P2_1/m", "property": "phonon spectrum", "method": {"name": "harmonic phonons by finite displacements in r²SCAN+rVV10", "program": "The DFT code for the forces and phonopy 4.13 for the interpolation, with our own scripts for the force constants and sums", "known_error": "In our tests on crystals that r²SCAN makes metals without moments, the entropy at 298 K was typically 2% from the measured one and at worst 13% too low (13 crystals), the highest optical frequency at Γ, without any longitudinal shift, typically 4% and at worst 14% (14), and the zone's boundary wasn't tested."}, "notes": ["The force constants are from frozen waves at 8 distinct wavevectors, on a superlattice that is at least 9 Å across. The softest waves were calculated again with more k-points.", "The electrons are smeared by 0.15 eV, which weakens any anomaly that comes from the Fermi surface.", "The sums over the modes are given whether or not the crystal survives to each temperature, and leave out anharmonicity, thermal expansion and the electrons' part.", "The k-points can move a metal's low modes far: in our tests a denser mesh raised one by half in one metal, and made a large imaginary one real in another.", "An instability that the Fermi surface causes between the calculated wavevectors could be missed, as could a weak one to a uniform strain.", "The Debye temperature is that of a Debye spectrum with the same mean frequency, and can lie far from the usual one, which rests on the sound waves.", "Wavevectors q are in the reciprocal axes of the conventional cell.", "The vibrations are calculated without spin–orbit coupling, which can shift them with such heavy atoms."], "caution": "Some of these results are doubtful; see the notes after them.", "structure": {"cell": {"a": 7.951, "b": 4.71, "c": 11.058, "beta": 108.49}, "sites": [["Ba", "2e", 0.2306, 0.25, 0.3913], ["Ba", "2e", 0.2279, 0.25, 0.9854], ["Sn", "2e", 0.4975, 0.25, 0.7979], ["Bi", "2e", 0.7038, 0.25, 0.3453], ["As", "2e", 0.8333, 0.25, 0.8153]], "relaxed_in": "r²SCAN+rVV10", "starting_structure": "a calculated one from the Alexandria database"}, "values": {"has_imaginary_modes": null, "highest_frequency_cm-1": 222, "optical_frequencies_at_gamma_cm-1": [31, 32, 35, 36, 44, 48, 48, 58, 63, 69, 69, 73, 74, 81, 103, 115, 124, 124, 128, 128, 129, 131, 131, 144, 146, 213, 217], "frequencies_at_zone_boundary_cm-1": {"q = (1/2, 0, 1/2)": [6, 9, 19, 35, 39, 39, 40, 44, 46, 61, 62, 66, 69, 72, 74, 77, 86, 103, 113, 115, 124, 125, 127, 131, 131, 134, 141, 144, 218, 222], "q = (0, 0, 1/2)": [8, 13, 23, 28, 29, 34, 43, 43, 46, 50, 62, 65, 65, 69, 71, 71, 83, 98, 115, 126, 126, 126, 129, 130, 130, 132, 148, 152, 212, 217], "q = (1/2, 0, 0)": [20, 23, 29, 29, 32, 35, 42, 46, 48, 52, 53, 59, 71, 73, 76, 86, 89, 107, 108, 114, 125, 127, 128, 129, 130, 132, 142, 147, 219, 221], "q = (0, 1/2, 1/2)": [30, 30, 37, 37, 45, 45, 48, 48, 53, 53, 69, 69, 74, 74, 82, 82, 90, 90, 119, 119, 125, 125, 131, 131, 137, 137, 143, 143, 211, 211], "q = (1/2, 1/2, 1/2)": [30, 30, 36, 36, 42, 42, 54, 54, 57, 57, 71, 71, 77, 77, 80, 80, 98, 98, 109, 109, 128, 128, 129, 129, 135, 135, 141, 141, 212, 212], "q = (0, 1/2, 0)": [30, 30, 36, 36, 39, 39, 49, 49, 55, 55, 72, 72, 75, 75, 80, 80, 89, 89, 119, 119, 126, 126, 130, 130, 135, 135, 144, 144, 211, 211], "q = (1/2, 1/2, 0)": [33, 33, 37, 37, 43, 43, 52, 52, 58, 58, 66, 66, 77, 77, 80, 80, 99, 99, 109, 109, 128, 128, 130, 130, 136, 136, 140, 140, 212, 212]}, "dispersion_cm-1": {"(ζ, 0, 0)": {"ζ = 0": [0, 0, 0, 31, 32, 35, 36, 44, 48, 48, 58, 63, 69, 69, 73, 74, 81, 103, 115, 124, 124, 128, 128, 129, 131, 131, 144, 146, 213, 217], "ζ = 1/4*": [13, 14, 22, 31, 34, 34, 37, 45, 47, 50, 58, 59, 70, 74, 74, 81, 83, 103, 114, 120, 125, 126, 127, 130, 130, 131, 143, 146, 216, 219], "ζ = 1/2": [20, 23, 29, 29, 32, 35, 42, 46, 48, 52, 53, 59, 71, 73, 76, 86, 89, 107, 108, 114, 125, 127, 128, 129, 130, 132, 142, 147, 219, 221]}, "(0, ζ, 0)": {"ζ = 0": [0, 0, 0, 31, 32, 35, 36, 44, 48, 48, 58, 63, 69, 69, 73, 74, 81, 103, 115, 124, 124, 128, 128, 129, 131, 131, 144, 146, 213, 217], "ζ = 1/4*": [17, 26, 32, 33, 37, 40, 44, 45, 47, 55, 65, 67, 73, 75, 75, 80, 83, 97, 117, 121, 124, 126, 128, 129, 136, 136, 141, 144, 211, 214], "ζ = 1/2": [30, 30, 36, 36, 39, 39, 49, 49, 55, 55, 72, 72, 75, 75, 80, 80, 89, 89, 119, 119, 126, 126, 130, 130, 135, 135, 144, 144, 211, 211]}, "(0, 0, ζ)": {"ζ = 0": [0, 0, 0, 31, 32, 35, 36, 44, 48, 48, 58, 63, 69, 69, 73, 74, 81, 103, 115, 124, 124, 128, 128, 129, 131, 131, 144, 146, 213, 217], "ζ = 1/4*": [5, 7, 18, 28, 31, 35, 36, 47, 48, 49, 60, 63, 67, 69, 72, 73, 82, 100, 115, 125, 125, 127, 128, 129, 131, 132, 146, 149, 212, 217], "ζ = 1/2": [8, 13, 23, 28, 29, 34, 43, 43, 46, 50, 62, 65, 65, 69, 71, 71, 83, 98, 115, 126, 126, 126, 129, 130, 130, 132, 148, 152, 212, 217]}}, "density_of_states": {"bin_width_cm-1": 20, "percent_of_modes": [3, 16, 15, 17, 9, 7, 21, 6, 0, 0, 6, 0]}, "mean_frequency_cm-1": 91, "mean_frequency_by_element_cm-1": {"Ba": 75, "Sn": 111, "Bi": 58, "As": 135}, "debye_temperature_of_the_mean_frequency_K": 175, "widest_gap_cm-1": 58, "branch_groups": [{"branches": 28, "range_cm-1": [0, 152], "kinetic_energy_percent": {"Ba": 43, "Bi": 21, "Sn": 19, "As": 17}}, {"branches": 2, "range_cm-1": [210, 222], "kinetic_energy_percent": {"As": 66, "Sn": 31}}], "zero_point_energy_meV_per_atom": 16.9, "vibrational_free_energy_meV_per_atom": {"50 K": 14, "100 K": 5, "200 K": -30, "298 K": -77, "600 K": -264, "1000 K": -572}, "vibrational_entropy_J_per_K_mol_atoms": {"50 K": 12.1, "100 K": 24.8, "200 K": 40.6, "298 K": 50.2, "600 K": 67.5, "1000 K": 80.2}, "isochoric_heat_capacity_J_per_K_mol_atoms": {"50 K": 15.0, "100 K": 21.1, "200 K": 23.8, "298 K": 24.4, "600 K": 24.8, "1000 K": 24.9}, "isochoric_specific_heat_at_298_K_J_per_g_K": 0.18, "mean_on_site_force_constant_N_per_m": {"Ba": 56, "Sn": 104, "Bi": 57, "As": 93}, "rms_displacement_along_one_axis_at_298_K_Å": null, "rms_displacement_along_one_axis_at_0_K_Å": null, "rms_displacement_by_axis_at_298_K_Å": null}, "ground_state": {"method": "r²SCAN+rVV10", "program": "dft", "energy_above_hull_meV_per_atom": 51, "magnetic_order": "none"}, "notes_on_the_results": {"notes": ["No mode is imaginary at the wavevectors that were calculated. Between them the interpolation dips to 4i cm⁻¹ in a few modes, which is probably its own error. Calculated directly at q = (1/8, 0, 1/4), where it gave 4i, the lowest mode is 7 cm⁻¹.", "The mode of 6 cm⁻¹ at q = (1/2, 0, 1/2) is within the calculation's noise of zero, and so might be imaginary.", "The zone's boundary is listed only where a wave doubles the cell. The softest mode there has 44% of its kinetic energy on Ba, 29% on Bi, 16% on Sn and 11% on As.", "The displacements are unsettled and may be far off, and the sums at 50 to 200 K are less sure than the rest, since they rest on the longest waves, which the interpolation makes too soft.", "It's calculated as a metal, without LO–TO splitting, so if the real crystal has a gap, the top of each band of modes may be too low.", "The dispersion's lines are in the reciprocal axes of the conventional cell, and run from Γ up to the wave that doubles the primitive cell. A point with * is interpolated, which is least sure for the lowest branches, and can make a real mode imaginary. On a superlattice under 10 Å across, a low mode with * can be off by half or more, as one was in our test of HfVGe. Here the interpolation may well make the lowest modes too soft.", "The remaining notes are on the crystal's structure and ground state.", "The ground state's bands, in r²SCAN+rVV10, touch or overlap only slightly, and that functional can close a real gap."]}, "run_times": {"this_property": ["r²SCAN+rVV10 single point, 125 runs: from 10 s (10 atoms, 192 k-points) to 8.5 min (80 atoms, 27 k-points) on 16 vCPUs, summing to 3.5 h.", "phonopy, phonon spectrum and thermal properties from given force constants (10 atoms): 2 s on 4 vCPUs (Intel Xeon).", "phonopy, phonon density of states from given force constants (10 atoms): 2 s on 4 vCPUs (Intel Xeon).", "phonopy, phonon dispersion from given force constants (10 atoms): 1 s on 4 vCPUs (Intel Xeon).", "Together these used 55 vCPU-hours."]}}